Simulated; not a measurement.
{"formula": "B6O", "space_group": "R-3m", "property": "point defect", "of": {"defect": "B vacancy", "site": ["B", "18h", 0.1581, 0.8419, 0.1404]}, "method": {"name": "r²SCAN supercell at one k-point, searched from several starting structures in PBEsol, corrected for its size, and set against HSE06's band edges", "program": "VASP 6.6.1, with our DFT code for the band edges and the permittivity, and pydefect 0.10.1 for the correction", "known_error": "This sort of defect wasn't checked systematically, but donors' levels deeper than 0.1 eV were 0.4 eV from measured ones on average, and anion vacancies' 0.6 eV; formation energies were 0.5 eV off for Schottky and Frenkel pairs, nearly all in halides, and a like calculation of neutral oxygen vacancies was 0.8 eV off."}, "notes": ["O₂ is taken as no richer than at 1000 K and 1 bar, and all else is at 0 K.", "The remaining notes are on the crystal's structure and ground state.", "The gap in r²SCAN is typically 20 to 30% too narrow, by our tests."], "caution": "Some of these results are doubtful; see the notes after them.", "structure": {"cell": {"a": 5.372, "c": 12.28}, "sites": [["B", "18h", 0.1105, 0.8895, 0.3875], ["B", "18h", 0.1581, 0.8419, 0.1404], ["O", "6c", 0, 0, 0.1218]], "relaxed_in": "r²SCAN", "starting_structure": "a measured one from the Crystallography Open Database"}, "values": {"host_band_gap_eV": 2.81, "stable_charges": [1, 0, -1], "transition_levels": [{"charges": "+1/0", "above_valence_band_eV": 0.45, "below_conduction_band_eV": 2.36}, {"charges": "0/-1", "above_valence_band_eV": 1.47, "below_conduction_band_eV": 1.34}], "formation_energy_with_fermi_level_at_valence_band_top_eV": {"+2": 5.2, "+1": 4.27, "0": 4.72, "-1": 6.19, "-2": 9.24}, "formation_energy_with_fermi_level_in_mid_gap_eV": 4.72, "growth_for_these_energies": {"favours_the_defect": "most", "chemical_potentials_from_elements_at_0_K_eV": {"B": -0.19}, "in_equilibrium_with": ["solid B₂O₃ from the Materials Project"]}, "opposite_growth": {"chemical_potentials_from_elements_at_0_K_eV": {"B": 0.0}, "in_equilibrium_with": ["elemental B"], "adds_to_formation_energy_eV": 0.19}, "unpaired_electrons": {"+1": 0, "0": 1, "-1": 0}, "capture_of_a_carrier": {"charge_before": -1, "captures": "hole", "zero_phonon_line_eV": 1.47, "relaxation_energy_eV": 0.31, "mean_phonon_energy_meV": 94, "huang_rhys_factor": 3.3, "classical_barrier_to_nonradiative_capture_eV": 1.07, "emission_peak_if_radiative_eV": 1.16, "emission_width_at_300_K_eV": 0.41}}, "ground_state": {"method": "r²SCAN", "program": "our DFT code", "energy_above_hull_meV_per_atom": 0, "magnetic_order": "none"}, "notes_on_the_results": {"notes": ["Charges from +3 to −3 were calculated, in a supercell of 112 atoms whose images lie 10.3 Å apart. There, at one mean-value k-point, away from Γ, VASP relaxed 17 defect structures with PBEsol, and then, with r²SCAN, the best at each charge that the defect held. A relaxation stops, often at its first step in the second functional, once it is predicted to gain under 4 meV more in the first or 8 meV in the second, and that gain is counted. One that runs out of steps may have up to 50 meV left. The size correction (after Kumagai and Oba) uses a static permittivity of 6.2 to 6.3 by axis. Of two sites it is on the one that is lowest at a charge of +1, by 0.07 eV in PBEsol. Its other charges were started only there, and on another site its levels may differ.", "Aligned by the mean electrostatic potential, HSE06's valence-band top lies 0.47 eV below r²SCAN's, and its conduction-band bottom 0.22 eV above r²SCAN's, whose gap is 2.12 eV with the supercell's settings. Unless it is said below, a deep level stays put while those edges move, so its depth changes by that edge's shift.", "At a charge of +1, its nearest O (at first 1.49 Å away) moves about 0.05 Å outwards, and its 5 nearest B (at first 1.75 to 1.81 Å away) move about 0.1 Å outwards. At a charge of 0, with one unpaired electron and 67% of the atoms' spin on four B, its nearest O (at first 1.49 Å away) moves about 0.1 Å outwards, and its 5 nearest B (at first 1.75 to 1.81 Å away) move about 0.05 Å outwards. At a charge of −1, its nearest O (at first 1.49 Å away) moves about 0.1 Å outwards, and its 5 nearest B (at first 1.75 to 1.81 Å away) move by up to 0.1 Å outwards and 0.1 Å inwards.", "At a charge of −1 the defect can capture a hole from the valence-band top, which frees 1.47 eV. The atoms then move, by 0.7 amu^½ Å in mass-weighted distance, and give 0.31 eV to phonons, so the emission peaks at 1.16 eV. Of that relaxation, 0.04 eV is the correction for the cell's size, mostly for the ions' polarisation beyond it. The motion and its forces are only those within the cell. By the forces that set off that motion, the phonons' mean energy is 94 meV, and so the Huang–Rhys factor is 3.3. That makes the band 0.40 eV wide at half its height in the cold, and 0.41 eV at 300 K. The two states' parabolas cross 1.1 eV up, which is the classical barrier to capture without light. Any error in HSE06's gap passes into these energies. Stiff modes rule the phonons' mean energy, so the Huang–Rhys factor is a lower bound. In our tests in GaN, this method's emission peaks were 0.15 to 0.9 eV too low.", "With the Fermi level at the valence-band top, the formation energy is 13.47 eV at a charge of −3. By these runs that charge is never stable, and in a larger cell the defect may not keep it.", "At a charge of +2, where it isn't stable, the last carriers may be the band's own, which only so small a cell holds near the defect. The size correction reaches 1.6 eV, so the energy at a charge of −2 is less sure. The level (+1/0) lies inside r²SCAN's own valence band, and would leave the gap if it moved with that edge to HSE06's. HSE06 often makes so wide a gap too narrow, by a few tenths of an eV or, in the widest, by over 2 eV, so levels may lie further from one edge or both than is given, and one just inside the true gap may be missed. The edges' error also passes into the formation energies of charged states, and of those with a shallow or localised carrier."]}, "run_times": {"this_property": ["Our DFT code, r²SCAN single point (14 atoms, 108 k-points): 3 s on 4 vCPUs (AMD EPYC 9R45).", "Our DFT code, HSE06 single point with band energies (14 atoms, 108 k-points, bands at 2 k-points): 18 s on 16 vCPUs (AMD EPYC).", "Our DFT code, r²SCAN single point with band energies (14 atoms, 6×6×6 k-mesh, bands at 4 k-points): 3 s on 4 vCPUs (AMD EPYC 9R45).", "Our DFT code, r²SCAN DFPT Γ-point phonons, permittivity and Born charges with their ground state (14 atoms, 175 k-points, further k-points of its own for the field's response): 12 s on 16 vCPUs (AMD EPYC).", "pydefect, finite-size charge corrections, 20 runs: 2 to 3 s each on 4 vCPUs, summing to 53 s.", "Its runs, timed or not, include those on the perfect crystal, and any on an element, but not those behind its hull of competing phases."]}}